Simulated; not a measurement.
{"formula": "Hf5In", "space_group": "P-62m", "property": "relaxed structure and formation energy", "method": {"name": "r²SCAN", "program": "dft", "known_error": "On alloys and other crystals with few anions or none in our tests, it missed measured formation enthalpies by 0.05 eV per atom and volumes by 1.5% on average. Its competing phases and elements may have used any of our builds. Put on one zero, their energies agreed within 0.13 meV per atom in nine of ten, but about one magnetic run in fifty ended in another state."}, "notes": ["A learned potential took the relaxation's first steps, and DFT finished it. No distortion of lower symmetry was looked for, except any that an order of spins or orbitals brings, so the crystal may be unstable against one.", "The values with spin–orbit coupling rest on a further run, with no atom moved. All the others leave it out.", "The hull is built from a list of measured and predicted phases of these elements, in the same method. Most of those were relaxed by a learned potential and then loosely by DFT, which in a few left the potential's cell as it was.", "In our tests the cohesive energies of 22 transition metals missed by 0.4 eV per atom on average, and a compound carries its elements' errors in proportion.", "The states at the Fermi level are averaged over about 0.1 eV.", "A label such as Hf1 counts that element's sites, in the structure's order.", "The formation energy is relative to hcp Hf and tetragonal In."], "values": {"formation_energy_eV_per_atom": -0.088, "energy_above_hull_meV_per_atom": 35, "cohesive_energy_eV_per_atom": 5.79, "band_gap_eV": 0.0, "states_at_fermi_level_per_eV_per_atom": 0.59, "unenhanced_sommerfeld_coefficient_mJ_per_K2_per_mol_of_atoms": 1.38, "density_g_per_cm3": 12.64, "volume_Å3_per_atom": 22.05, "magnetic_order": "none", "formation_energy_with_spin_orbit_eV_per_atom": -0.089, "band_gap_with_spin_orbit_eV": 0.0, "states_at_fermi_level_with_spin_orbit_per_eV_per_atom": 0.6, "dimensions_of_bonding": 3, "is_polar": false, "nearest_neighbours_Å": {"Hf–Hf": 3.11, "Hf–In": 3.11}, "neighbours": {"Hf1": "9 Hf (6 at 3.14 and 3 at 3.17 Å) and 3 In at 3.17 Å [anticuboctahedron]", "Hf2": "10 Hf (2 at 3.11, 4 at 3.14 and 4 at 3.20 Å) and 2 In at 3.11 Å [anticuboctahedron]", "In": "12 Hf (6 at 3.11 and 6 at 3.17 Å) [anticuboctahedron]"}, "lowest_mixture_of_other_formulas": [{"formula": "Hf3In", "space_group": "I4/mmm", "share_of_atoms": 0.667, "formation_energy_eV_per_atom": -0.185, "structure_is_by_analogy": true}, {"formula": "Hf", "share_of_atoms": 0.333}], "energy_above_that_mixture_meV_per_atom": 35}, "structure": {"cell": {"a": 5.483, "c": 5.082}, "sites": [["Hf", "2c", "1/3", "2/3", 0], ["Hf", "3g", 0.3271, 0, 0.5], ["In", "1a", 0, 0, 0]], "relaxed_in": "r²SCAN", "before_relaxation": {"source": "a calculated one from the Alexandria database", "space_group": "P-62m", "cell": {"a": 5.49, "c": 5.104}, "sites": [["Hf", "2c", "1/3", "2/3", 0], ["Hf", "3g", 0.3292, 0, 0.5], ["In", "1a", 0, 0, 0]]}}, "notes_on_the_results": {"notes": ["Another structure of this formula, one from Alexandria in space group Cmmm, lies 17 meV per atom below the crystal. That structure has a formation energy of −0.105 eV per atom and 22.0 Å³ per atom, and is listed with 6 atoms in its primitive cell. On its own mesh of k-points, that structure's gap is zero in r²SCAN.", "No lower state came from starting with parallel or opposed spins."]}, "run_times": {"relaxation_and_ground_state": ["The learned potential PET-MAD, first guess at the structure, which DFT may not use (6 atoms): 11 s on 4 vCPUs (AMD EPYC).", "r²SCAN single point, 11 runs: from 10 s (6 atoms, 7×7×7 k-mesh, light settings) to 67 s (12 atoms, 196 k-points, spin-polarised, light settings) on 4 vCPUs (Intel Xeon), summing to 4.6 min.", "r²SCAN single point, 3 runs (12 atoms, spin-polarised, light settings): from 13 s to 39 s (both of those: 168 k-points) on 16 vCPUs, summing to 66 s.", "r²SCAN relaxation (6 atoms, 392 k-points, 5 steps): 24 s on 4 vCPUs (Intel Xeon).", "r²SCAN single point with band energies (6 atoms, 392 k-points, bands at 147 k-points): 42 s on 4 vCPUs (Intel Xeon).", "r²SCAN single point with density of states (6 atoms, 162 k-points, 1,296-point k-mesh for the density of states): 28 s on 4 vCPUs (Intel Xeon).", "r²SCAN+SOC single point with density of states (6 atoms, 162 k-points, 1,296-point k-mesh for the density of states): 44 s on 16 vCPUs (Intel Xeon).", "Together these used 55 vCPU-minutes."]}}